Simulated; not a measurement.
{"series": "Ions by the loss of X from Rh(NH2)X, in the gas", "what_changes": "the ligand X", "about": "These values are gathered from the members' own records, and the series may have further members that aren't given here. A pair of members is compared in the methods that have both. The methods disagree on it if two put it in opposite orders, each by more than any stated margin, and it's otherwise too close to tell if one is within that margin. Signs are counted likewise. A percentage is null where the mean size is within the margin. Agreement between methods doesn't show that they're right.", "quantities": [{"quantity": "the threshold at 0 K of dissociative attachment, with the electron on what is lost, in eV", "methods_and_checks": ["A threshold is the least energy that an electron has to bring for the parts at rest, with no barrier or resonance calculated, and a negative one means that the step gives out energy. Single points in PySCF, in a triple-zeta basis with diffuse functions (quadruple zeta for CCSD(T)), on ωB97X-D3(BJ) structures, with a shared spin–orbit shift and, unless the value is vertical, zero-point energy. A member may never have been made. Each ion has the lowest form that any start reached. Other isomers weren't searched for, and may lie lower. Thresholds of attachment aren't checked against measurements."], "members": [{"member": "e⁻ + RhF(NH2) → Rh(NH2) + F⁻ (X = F)", "note": "The doublet of RhF(NH2) lies too close to its quartet to be sure of its spin.", "ωB97M-V": 0.85, "PBE0-D3(BJ)": 0.99, "r²SCAN-D4": 1.13, "B2GP-PLYP-D3(BJ)": 0.83, "CCSD(T)": 0.93}, {"member": "e⁻ + RhCl(NH2) → Rh(NH2) + Cl⁻ (X = Cl)", "note": "The methods disagree on the spin of RhCl(NH2): the quartet is lower in PBE0-D3(BJ) and r²SCAN-D4, by up to 0.05 eV. The relaxed RhCl(NH2) is taken as the doublet in every method.", "ωB97M-V": -0.22, "PBE0-D3(BJ)": -0.08, "r²SCAN-D4": 0.02, "B2GP-PLYP-D3(BJ)": -0.08, "CCSD(T)": -0.04}, {"member": "e⁻ + Rh(NH2)2 → Rh(NH2) + NH2⁻ (X = NH2, amido)", "ωB97M-V": 2.09, "PBE0-D3(BJ)": 2.29, "r²SCAN-D4": 2.37, "B2GP-PLYP-D3(BJ)": 2.29, "CCSD(T)": 2.28}], "agreement": {"margin": 0.05, "all methods": {"on_each_member's_sign": {"agree": 2, "disagree": 0, "too_close_to_tell": 1}, "on_each_pair's_order": {"agree": 3, "disagree": 0}}, "PBE0-D3(BJ) against ωB97M-V": {"on_each_member's_sign": {"agree": 3, "disagree": 0}, "on_each_pair's_order": {"agree": 3, "disagree": 0}, "mean_difference": 0.16, "mean_absolute_difference_as_percent_of_the_mean_size": 15.2, "mean_absolute_difference_in_changes_between_members_as_percent_of_their_mean_size": 2.6}, "r²SCAN-D4 against ωB97M-V": {"on_each_member's_sign": {"agree": 2, "disagree": 0, "too_close_to_tell": 1}, "on_each_pair's_order": {"agree": 3, "disagree": 0}, "mean_difference": 0.267, "mean_absolute_difference_as_percent_of_the_mean_size": 25.3, "mean_absolute_difference_in_changes_between_members_as_percent_of_their_mean_size": 1.7}, "B2GP-PLYP-D3(BJ) against ωB97M-V": {"on_each_member's_sign": {"agree": 3, "disagree": 0}, "on_each_pair's_order": {"agree": 3, "disagree": 0}, "mean_difference": 0.107, "mean_absolute_difference_as_percent_of_the_mean_size": 11.4, "mean_absolute_difference_in_changes_between_members_as_percent_of_their_mean_size": 9.5}, "CCSD(T) against ωB97M-V": {"on_each_member's_sign": {"agree": 2, "disagree": 0, "too_close_to_tell": 1}, "on_each_pair's_order": {"agree": 3, "disagree": 0}, "mean_difference": 0.15, "mean_absolute_difference_as_percent_of_the_mean_size": 14.2, "mean_absolute_difference_in_changes_between_members_as_percent_of_their_mean_size": 4.8}}}, {"quantity": "the threshold at 0 K of dissociative ionisation, in eV", "methods_and_checks": ["A threshold is the least energy that an electron has to bring for the parts at rest, with no barrier or resonance calculated, and a negative one means that the step gives out energy. Single points in PySCF, in a triple-zeta basis with diffuse functions (quadruple zeta for CCSD(T)), on ωB97X-D3(BJ) structures, with a shared spin–orbit shift and, unless the value is vertical, zero-point energy. A member may never have been made. Each ion has the lowest form that any start reached. Other isomers weren't searched for, and may lie lower. The check that follows covers only the members that are marked as within it. On 16 measured thresholds of dissociative ionisation (of halomethanes, three hydrides and three carbonyls), ωB97M-V is off by a mean of 0.25 eV (2.1%), which passes the limit of 3% that was set beforehand, as do its trends."], "members": [{"member": "e⁻ + RhF(NH2) → Rh(NH2)⁺ + F + 2 e⁻ (X = F)", "note": "The doublet of RhF(NH2) lies too close to its quartet to be sure of its spin.", "ωB97M-V": 11.7, "PBE0-D3(BJ)": 11.62, "r²SCAN-D4": 11.84, "B2GP-PLYP-D3(BJ)": 11.68, "CCSD(T)": 11.79}, {"member": "e⁻ + RhCl(NH2) → Rh(NH2)⁺ + Cl + 2 e⁻ (X = Cl)", "note": "The methods disagree on the spin of RhCl(NH2): the quartet is lower in PBE0-D3(BJ) and r²SCAN-D4, by up to 0.05 eV. The relaxed RhCl(NH2) is taken as the doublet in every method.", "ωB97M-V": 10.88, "PBE0-D3(BJ)": 10.85, "r²SCAN-D4": 11.01, "B2GP-PLYP-D3(BJ)": 10.93, "CCSD(T)": 11.0}, {"member": "e⁻ + Rh(NH2)2 → Rh(NH2)⁺ + NH2 + 2 e⁻ (X = NH2, amido)", "ωB97M-V": 10.28, "PBE0-D3(BJ)": 10.24, "r²SCAN-D4": 10.33, "B2GP-PLYP-D3(BJ)": 10.43, "CCSD(T)": 10.52}], "agreement": {"margin": 0.05, "all methods": {"on_each_member's_sign": {"agree": 3, "disagree": 0}, "on_each_pair's_order": {"agree": 3, "disagree": 0}}, "PBE0-D3(BJ) against ωB97M-V": {"on_each_member's_sign": {"agree": 3, "disagree": 0}, "on_each_pair's_order": {"agree": 3, "disagree": 0}, "mean_difference": -0.05, "mean_absolute_difference_as_percent_of_the_mean_size": 0.5, "mean_absolute_difference_in_changes_between_members_as_percent_of_their_mean_size": 3.5}, "r²SCAN-D4 against ωB97M-V": {"on_each_member's_sign": {"agree": 3, "disagree": 0}, "on_each_pair's_order": {"agree": 3, "disagree": 0}, "mean_difference": 0.107, "mean_absolute_difference_as_percent_of_the_mean_size": 1.0, "mean_absolute_difference_in_changes_between_members_as_percent_of_their_mean_size": 6.3}, "B2GP-PLYP-D3(BJ) against ωB97M-V": {"on_each_member's_sign": {"agree": 3, "disagree": 0}, "on_each_pair's_order": {"agree": 3, "disagree": 0}, "mean_difference": 0.06, "mean_absolute_difference_as_percent_of_the_mean_size": 0.7, "mean_absolute_difference_in_changes_between_members_as_percent_of_their_mean_size": 12.0}, "CCSD(T) against ωB97M-V": {"on_each_member's_sign": {"agree": 3, "disagree": 0}, "on_each_pair's_order": {"agree": 3, "disagree": 0}, "mean_difference": 0.15, "mean_absolute_difference_as_percent_of_the_mean_size": 1.4, "mean_absolute_difference_in_changes_between_members_as_percent_of_their_mean_size": 10.6}}}, {"quantity": "the threshold at 0 K of dissociative attachment, with the electron on what remains, in eV", "methods_and_checks": ["A threshold is the least energy that an electron has to bring for the parts at rest, with no barrier or resonance calculated, and a negative one means that the step gives out energy. Single points in PySCF, in a triple-zeta basis with diffuse functions (quadruple zeta for CCSD(T)), on ωB97X-D3(BJ) structures, with a shared spin–orbit shift and, unless the value is vertical, zero-point energy. A member may never have been made. Each ion has the lowest form that any start reached. Other isomers weren't searched for, and may lie lower. Thresholds of attachment aren't checked against measurements."], "members": [{"member": "e⁻ + RhF(NH2) → Rh(NH2)⁻ + F (X = F)", "note": "The doublet of RhF(NH2) lies too close to its quartet to be sure of its spin. In ωB97M-V, Rh(NH2)⁻ is a mixture of spins (⟨S²⟩ is 0.96, against 0.75 for a pure doublet), and no energy is corrected for that.", "ωB97M-V": 3.5, "PBE0-D3(BJ)": 3.47, "r²SCAN-D4": 3.56, "B2GP-PLYP-D3(BJ)": 3.5, "CCSD(T)": 3.35}, {"member": "e⁻ + RhCl(NH2) → Rh(NH2)⁻ + Cl (X = Cl)", "note": "The methods disagree on the spin of RhCl(NH2): the quartet is lower in PBE0-D3(BJ) and r²SCAN-D4, by up to 0.05 eV. The relaxed RhCl(NH2) is taken as the doublet in every method. In ωB97M-V, Rh(NH2)⁻ is a mixture of spins (⟨S²⟩ is 0.96, against 0.75 for a pure doublet), and no energy is corrected for that.", "ωB97M-V": 2.69, "PBE0-D3(BJ)": 2.7, "r²SCAN-D4": 2.73, "B2GP-PLYP-D3(BJ)": 2.74, "CCSD(T)": 2.57}, {"member": "e⁻ + Rh(NH2)2 → Rh(NH2)⁻ + NH2 (X = NH2, amido)", "note": "In ωB97M-V, Rh(NH2)⁻ is a mixture of spins (⟨S²⟩ is 0.96, against 0.75 for a pure doublet), and no energy is corrected for that.", "ωB97M-V": 2.08, "PBE0-D3(BJ)": 2.09, "r²SCAN-D4": 2.04, "B2GP-PLYP-D3(BJ)": 2.25, "CCSD(T)": 2.08}], "agreement": {"margin": 0.05, "all methods": {"on_each_member's_sign": {"agree": 3, "disagree": 0}, "on_each_pair's_order": {"agree": 3, "disagree": 0}}, "PBE0-D3(BJ) against ωB97M-V": {"on_each_member's_sign": {"agree": 3, "disagree": 0}, "on_each_pair's_order": {"agree": 3, "disagree": 0}, "mean_difference": -0.00333, "mean_absolute_difference_as_percent_of_the_mean_size": 0.6, "mean_absolute_difference_in_changes_between_members_as_percent_of_their_mean_size": 2.8}, "r²SCAN-D4 against ωB97M-V": {"on_each_member's_sign": {"agree": 3, "disagree": 0}, "on_each_pair's_order": {"agree": 3, "disagree": 0}, "mean_difference": 0.02, "mean_absolute_difference_as_percent_of_the_mean_size": 1.7, "mean_absolute_difference_in_changes_between_members_as_percent_of_their_mean_size": 7.0}, "B2GP-PLYP-D3(BJ) against ωB97M-V": {"on_each_member's_sign": {"agree": 3, "disagree": 0}, "on_each_pair's_order": {"agree": 3, "disagree": 0}, "mean_difference": 0.0733, "mean_absolute_difference_as_percent_of_the_mean_size": 2.7, "mean_absolute_difference_in_changes_between_members_as_percent_of_their_mean_size": 12.0}, "CCSD(T) against ωB97M-V": {"on_each_member's_sign": {"agree": 3, "disagree": 0}, "on_each_pair's_order": {"agree": 3, "disagree": 0}, "mean_difference": -0.09, "mean_absolute_difference_as_percent_of_the_mean_size": 3.3, "mean_absolute_difference_in_changes_between_members_as_percent_of_their_mean_size": 10.6}}}]}